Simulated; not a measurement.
{"formula": "SrHf(PO4)2", "space_group": "C2/m", "property": "shifts of the vibrations at Γ with pressure", "method": {"name": "harmonic modes at Γ, from force constants by perturbation theory in r²SCAN, in cells with 2% less and more volume, with the shape and atoms relaxed", "program": "The DFT code, with our own scripts for the modes and their slopes", "known_error": "In our tests on 14 insulators without moments, half of 62 measured slopes, all under 10 cm⁻¹ per GPa, were met within 0.4, and nine in ten within 1.1."}, "notes": ["A Grüneisen parameter is −d ln ν/d ln V, and a slope is that times the frequency over the bulk modulus, both at zero pressure and 0 K.", "A line whose frequency is imaginary or zero is given no shift.", "In our tests, two codes' Grüneisen parameters differed by up to 0.15 for lines above 170 cm⁻¹, and mostly by up to 0.4 for those from 90 to 150, and none under 90 was compared. For a line near 90 cm⁻¹ that pressure softens fast, they were −5.9 and −4.4.", "Polar modes are taken at their transverse frequencies.", "The cell's angles change too, so the axes' changes needn't add up to the volume's.", "A negative frequency is an imaginary one.", "Wavevectors q are in the reciprocal axes of the conventional cell.", "The values leave out spin–orbit coupling.", "The remaining notes are on the crystal's structure and ground state.", "The gap in r²SCAN is typically 20 to 30% too narrow, by our tests."], "caution": "Some of these results are doubtful; see the notes after them.", "values": {"highest_mode_slope_cm-1_per_GPa": 4.0, "highest_mode_gruneisen_parameter": 0.19, "least_gruneisen_parameter_of_modes_from_50_cm-1": -2.3, "modes": [{"frequency_cm-1": -32, "symmetry": "Au", "allowed_in": "infrared", "gruneisen_parameter": null, "slope_cm-1_per_GPa": null, "kinetic_energy_and_motion": "Sr 52%, O 42%"}, {"frequency_cm-1": 85, "symmetry": "Bu", "allowed_in": "infrared", "gruneisen_parameter": 1.0, "slope_cm-1_per_GPa": 1.4, "kinetic_energy_and_motion": "Sr 76%, Hf 18%"}, {"frequency_cm-1": 99, "symmetry": "Au", "allowed_in": "infrared", "gruneisen_parameter": -2.3, "slope_cm-1_per_GPa": -3.9, "kinetic_energy_and_motion": "O 55%, Hf 25%, Sr 20%"}, {"frequency_cm-1": 125, "symmetry": "Bg", "allowed_in": "Raman", "gruneisen_parameter": 0.7, "slope_cm-1_per_GPa": 1.4, "kinetic_energy_and_motion": "O 100%; turns PO₄ groups"}, {"frequency_cm-1": 133, "symmetry": "Bu", "allowed_in": "infrared", "gruneisen_parameter": 2.0, "slope_cm-1_per_GPa": 4.5, "kinetic_energy_and_motion": "O 63%, Sr 22%"}, {"frequency_cm-1": 141, "symmetry": "Ag", "allowed_in": "Raman", "gruneisen_parameter": 1.7, "slope_cm-1_per_GPa": 4.0, "kinetic_energy_and_motion": "O 79%, P 21%"}, {"frequency_cm-1": 183, "symmetry": "Bu", "allowed_in": "infrared", "gruneisen_parameter": 2.89, "slope_cm-1_per_GPa": 8.9, "kinetic_energy_and_motion": "Sr 60%, O 23%, Hf 16%"}, {"frequency_cm-1": 190, "symmetry": "Au", "allowed_in": "infrared", "gruneisen_parameter": 0.83, "slope_cm-1_per_GPa": 2.6, "kinetic_energy_and_motion": "O 88%; turns PO₄ groups"}, {"frequency_cm-1": 194, "symmetry": "Bg", "allowed_in": "Raman", "gruneisen_parameter": 2.59, "slope_cm-1_per_GPa": 8.4, "kinetic_energy_and_motion": "O 77%, P 23%; shifts PO₄ groups"}, {"frequency_cm-1": 214, "symmetry": "Bu", "allowed_in": "infrared", "gruneisen_parameter": 0.26, "slope_cm-1_per_GPa": 0.9, "kinetic_energy_and_motion": "O 43%, Hf 43%"}, {"frequency_cm-1": 214, "symmetry": "Ag", "allowed_in": "Raman", "gruneisen_parameter": 0.6, "slope_cm-1_per_GPa": 2.2, "kinetic_energy_and_motion": "O 72%, P 28%; shifts PO₄ groups"}, {"frequency_cm-1": 233, "symmetry": "Au", "allowed_in": "infrared", "gruneisen_parameter": 0.95, "slope_cm-1_per_GPa": 3.7, "kinetic_energy_and_motion": "O 68%, Hf 28%"}, {"frequency_cm-1": 267, "symmetry": "Bg", "allowed_in": "Raman", "gruneisen_parameter": 1.19, "slope_cm-1_per_GPa": 5.3, "kinetic_energy_and_motion": "O 97%; turns PO₄ groups"}, {"frequency_cm-1": 322, "symmetry": "Bu", "allowed_in": "infrared", "gruneisen_parameter": 1.02, "slope_cm-1_per_GPa": 5.5, "kinetic_energy_and_motion": "O 55%, Hf 36%"}, {"frequency_cm-1": 357, "symmetry": "Ag", "allowed_in": "Raman", "gruneisen_parameter": 1.18, "slope_cm-1_per_GPa": 7.1, "kinetic_energy_and_motion": "O 80%, P 20%"}, {"frequency_cm-1": 401, "symmetry": "Bu", "allowed_in": "infrared", "gruneisen_parameter": 0.33, "slope_cm-1_per_GPa": 2.2, "kinetic_energy_and_motion": "O 99%; bends PO₄ groups"}, {"frequency_cm-1": 420, "symmetry": "Ag", "allowed_in": "Raman", "gruneisen_parameter": 0.42, "slope_cm-1_per_GPa": 3.0, "kinetic_energy_and_motion": "O 100%; bends PO₄ groups"}, {"frequency_cm-1": 433, "symmetry": "Au", "allowed_in": "infrared", "gruneisen_parameter": 0.82, "slope_cm-1_per_GPa": 6.0, "kinetic_energy_and_motion": "O 97%; bends PO₄ groups"}, {"frequency_cm-1": 469, "symmetry": "Bg", "allowed_in": "Raman", "gruneisen_parameter": 0.79, "slope_cm-1_per_GPa": 6.2, "kinetic_energy_and_motion": "O 100%; bends PO₄ groups"}, {"frequency_cm-1": 524, "symmetry": "Bu", "allowed_in": "infrared", "gruneisen_parameter": 0.09, "slope_cm-1_per_GPa": 0.8, "kinetic_energy_and_motion": "O 68%, P 31%; bends PO₄ groups"}, {"frequency_cm-1": 544, "symmetry": "Ag", "allowed_in": "Raman", "gruneisen_parameter": 0.08, "slope_cm-1_per_GPa": 0.7, "kinetic_energy_and_motion": "O 70%, P 30%; bends PO₄ groups"}, {"frequency_cm-1": 572, "symmetry": "Au", "allowed_in": "infrared", "gruneisen_parameter": 0.12, "slope_cm-1_per_GPa": 1.2, "kinetic_energy_and_motion": "O 63%, P 35%; bends PO₄ groups"}, {"frequency_cm-1": 575, "symmetry": "Bg", "allowed_in": "Raman", "gruneisen_parameter": 0.12, "slope_cm-1_per_GPa": 1.2, "kinetic_energy_and_motion": "O 63%, P 37%; bends PO₄ groups"}, {"frequency_cm-1": 628, "symmetry": "Bu", "allowed_in": "infrared", "gruneisen_parameter": 0.26, "slope_cm-1_per_GPa": 2.8, "kinetic_energy_and_motion": "O 67%, P 30%; bends PO₄ groups"}, {"frequency_cm-1": 655, "symmetry": "Ag", "allowed_in": "Raman", "gruneisen_parameter": 0.44, "slope_cm-1_per_GPa": 4.8, "kinetic_energy_and_motion": "O 77%, P 23%; bends PO₄ groups"}, {"frequency_cm-1": 941, "symmetry": "Au", "allowed_in": "infrared", "gruneisen_parameter": 0.39, "slope_cm-1_per_GPa": 6.1, "kinetic_energy_and_motion": "O 59%, P 40%; stretches P–O antisymmetrically"}, {"frequency_cm-1": 959, "symmetry": "Bu", "allowed_in": "infrared", "gruneisen_parameter": 0.29, "slope_cm-1_per_GPa": 4.7, "kinetic_energy_and_motion": "O 74%, P 26%; stretches P–O"}, {"frequency_cm-1": 963, "symmetry": "Bg", "allowed_in": "Raman", "gruneisen_parameter": 0.4, "slope_cm-1_per_GPa": 6.4, "kinetic_energy_and_motion": "O 64%, P 36%; stretches P–O antisymmetrically"}, {"frequency_cm-1": 989, "symmetry": "Ag", "allowed_in": "Raman", "gruneisen_parameter": 0.3, "slope_cm-1_per_GPa": 5.0, "kinetic_energy_and_motion": "O 76%, P 24%; stretches P–O"}, {"frequency_cm-1": 1026, "symmetry": "Bu", "allowed_in": "infrared", "gruneisen_parameter": 0.13, "slope_cm-1_per_GPa": 2.2, "kinetic_energy_and_motion": "O 87%; stretches P–O"}, {"frequency_cm-1": 1052, "symmetry": "Ag", "allowed_in": "Raman", "gruneisen_parameter": 0.1, "slope_cm-1_per_GPa": 1.8, "kinetic_energy_and_motion": "O 89%; stretches P–O"}, {"frequency_cm-1": 1124, "symmetry": "Bu", "allowed_in": "infrared", "gruneisen_parameter": 0.21, "slope_cm-1_per_GPa": 4.0, "kinetic_energy_and_motion": "O 58%, P 42%; stretches P–O antisymmetrically"}, {"frequency_cm-1": 1209, "symmetry": "Ag", "allowed_in": "Raman", "gruneisen_parameter": 0.19, "slope_cm-1_per_GPa": 4.0, "kinetic_energy_and_motion": "O 57%, P 43%; stretches P–O antisymmetrically"}], "bulk_modulus_GPa": 59, "percent_change_of_axes_for_1_percent_of_volume": {"a": 0.55, "b": 0.1, "c": 0.34}}, "structure": {"cell": {"a": 8.315, "b": 5.318, "c": 7.528, "beta": 92.39}, "sites": [["Sr", "2a", 0, 0, 0], ["Hf", "2c", 0, 0, 0.5], ["P", "4i", 0.3636, 0, 0.7277], ["O", "4i", 0.2358, 0, 0.575], ["O", "4i", 0.2985, 0, 0.9111], ["O", "8j", 0.0304, 0.2625, 0.2977]], "relaxed_in": "r²SCAN", "starting_structure": "a calculated one, made by putting other elements into a structure from the Materials Project or the Crystallography Open Database and relaxing it with the learned potential PET-OMat"}, "ground_state": {"method": "r²SCAN", "program": "dft", "energy_above_hull_meV_per_atom": 9, "magnetic_order": "none"}, "notes_on_the_results": {"notes": ["The lowest frequency is too near zero to tell whether the crystal would distort, since for such a vibration a real one under 60 cm⁻¹ can't be told from an imaginary one.", "Its harmonic spectrum, by frozen waves, has a mode of 56i cm⁻¹ at q = (1, 0, 1/2), so the crystal may distort at 0 K, and all of this is for the undistorted structure."]}, "run_times": {"this_property": ["r²SCAN relaxation in a fixed cell, 7 runs (12 atoms, 240 k-points): from 12 s (3 steps) to 22 s (6 steps) on 16 vCPUs (AMD EPYC), summing to 2.0 min.", "r²SCAN DFPT Γ-point phonons with their ground state, 3 runs (12 atoms, 63 k-points): 18 to 23 s each on 16 vCPUs (Intel Xeon), summing to 59 s.", "Together these used 48 vCPU-minutes."]}}